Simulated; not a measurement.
{"material": "NiPdAs", "space_group": "P-62m (189)", "method": "Plane-wave PAW DFT in our DFT code, on a perfect, fully ordered crystal, which may really be disordered, or stable only at another pressure or temperature. The main method, r²SCAN, relaxed it at 0 K within its space group, and searched its primitive cell for a lower electronic or magnetic state. Its Fermi surface is in r²SCAN, PBEsol, LAK (the meta-GGA of Lebeda, Aschebrock and Kümmel), HSE06 and r²SCAN with spin–orbit coupling, all from that structure and any moments, with no further search. Spin–orbit coupling is left out unless it's named. The interpolated bands were cut into sheets at a row of energies, for a thermal mean at 295 K, and Chambers's formula was summed over the electrons' semiclassical orbits on them, without magnetic breakdown. Except in any section on phonons, the scattering isn't calculated. Every state is assumed to have either the same mean free path λ or the same relaxation time, whose size then cancels from the weak-field Hall coefficient. In r²SCAN with spin–orbit coupling the sheets are the program's coarser ones, since the run with the usual ones failed. The Hall tensors for assumed scattering in r²SCAN with spin–orbit coupling, at 295 K, and any bands' parts of them, come instead from further runs, in which our own code summed the weak-field limit of Chambers's formula over the sheets' triangles, with no orbits. Those sheets were cut at the usual accuracy.", "definitions": "The Hall tensor R is that of E = (R B) × J, and is negative for electrons. Its mean is a third of its trace. The Hall density is 1/|eR|, from that mean, and counts the carriers only for a single round pocket. ρλ is the resistivity times an equal path, and its mean is that of the mean conductivity. The Hall mobility is the size of the mean R over the mean resistivity, so in an anisotropic metal it mixes directions. It's left out where the anisotropy is extreme, or puts it above the mobility for every choice of axes. The ballistic conductance is per area of the named plane. x lies along a, y in the plane of a and b, and z at right angles to both.", "tests": "Our tests, as shares of a Hall tensor's largest component (or of 0.5e-10 m³/C, if that is more), for assumed scattering: in the main method, finer meshes and sheets moved about 4,000 metals' tensors at 0 K by a median 0.3%, about one in 100 by over 10%, and the worst by 56%. Our own sum over the triangles stands in for the orbits where the usual sheets failed, where ρλ differs over tenfold between directions, or where the tensors at 0 and 295 K lie very far apart. In PBEsol, VASP with BoltzTraP2 repeated 131 cells of up to 8 atoms within a median 2.5% for equal paths and 5% for equal times, though a tenth were over about 20% off, and the worst 73%. The finer settings moved the mean transverse magnetoresistance at 100 T nm by a median 0.3% of itself and up to 20%, where it's over 0.001%. HSE06's k-mesh is twice as coarse as the others', and neither it nor the phonons' meshes were tested.", "lab_check": "Our Hall coefficients missed their lab check, which was fixed beforehand for equal paths. In 15 nonmagnetic compounds at room temperature, two of them silicides and none an aluminide, the main method's differed from the measured ones by a median 59%, with one sign wrong, and 5 of 14 elements' signs were wrong too. For equal times the compounds' differed by 57%, with no sign wrong. With the phonons' own scattering they differed by 39%, with no sign wrong, in the 14 that gave a value. Most of the measurements are of films or were read off figures, and three doubtful ones were left out. Other studies of three of our worst misses, which we looked for only afterwards, differ from those used by up to tenfold and lie nearer to ours, so these figures may overstate our errors up to twofold.", "series": ["Crystals in P-62m with 3 Ni, 3 Pd and 1+2 X in the primitive cell: Hall coefficients"], "doubts": ["Some of these results are doubtful; see the notes after them."], "with_the_phonons'_scattering": "Its phonons weren't calculated, so its stability is unchecked too.", "Hall_coefficient_at_295_K_for_assumed_scattering_1e-10_m3_C": {"r²SCAN": {"equal_mean_free_paths": {"field along a": 0.917, "field along c": -0.568, "mean": 0.422}, "equal_relaxation_times": {"field along a": 1.76, "field along c": -1.68, "mean": 0.613}}, "PBEsol": {"equal_mean_free_paths": {"field along a": 0.824, "field along c": 0.07, "mean": 0.573}, "equal_relaxation_times": {"field along a": 1.99, "field along c": -0.615, "mean": 1.12}}, "LAK": {"equal_mean_free_paths": {"field along a": 0.941, "field along c": -1.42, "mean": 0.153}, "equal_relaxation_times": {"field along a": 1.73, "field along c": -2.8, "mean": 0.22}}, "HSE06": {"equal_mean_free_paths": {"field along a": 1.1, "field along c": -1.28, "mean": 0.307}, "equal_relaxation_times": {"field along a": 2.22, "field along c": -3.25, "mean": 0.393}}, "r²SCAN with spin–orbit coupling": {"equal_mean_free_paths": {"field along a": 0.798, "field along c": -0.389, "mean": 0.402}, "equal_relaxation_times": {"field along a": 1.94, "field along c": -1.73, "mean": 0.721}}}, "its_mean_for_equal_paths": {"sign": "All 5 methods with a value have it positive, though they share that assumption.", "range_across_methods_1e-10_m3_C": 0.42, "as_percent_of_their_mean_size": 110.0}, "from_that_mean": {"r²SCAN": {"sign": "as of holes", "Hall_density_1e22_per_cm3": 14.8, "Hall_density_per_atom": 2.04, "Hall_mobility_for_each_nm_of_path_cm2_V_s": 0.332}, "PBEsol": {"sign": "as of holes", "Hall_density_1e22_per_cm3": 10.9, "Hall_density_per_atom": 1.5, "Hall_mobility_for_each_nm_of_path_cm2_V_s": 0.455}, "LAK": {"sign": "as of holes", "Hall_density_1e22_per_cm3": 40.7, "Hall_density_per_atom": 5.6, "Hall_mobility_for_each_nm_of_path_cm2_V_s": 0.116}, "HSE06": {"sign": "as of holes", "Hall_density_1e22_per_cm3": 20.4, "Hall_density_per_atom": 2.8, "Hall_mobility_for_each_nm_of_path_cm2_V_s": 0.215}, "r²SCAN with spin–orbit coupling": {"sign": "as of holes", "Hall_density_1e22_per_cm3": 15.5, "Hall_density_per_atom": 2.14, "Hall_mobility_for_each_nm_of_path_cm2_V_s": 0.309}}, "by_band_in_r²SCAN_for_equal_paths": {"about": "The bands near the Fermi level, upwards in energy, but for those with next to no part. Two that a screw axis sticks together on a face of the zone count as one.", "bands": [{"percent_of_the_conductivity": 22.7, "part_of_the_mean_Hall_coefficient_1e-10_m3_C": 1.78}, {"percent_of_the_conductivity": 62.9, "part_of_the_mean_Hall_coefficient_1e-10_m3_C": 0.352}, {"percent_of_the_conductivity": 12.6, "part_of_the_mean_Hall_coefficient_1e-10_m3_C": -1.41}, {"percent_of_the_conductivity": 1.8, "part_of_the_mean_Hall_coefficient_1e-10_m3_C": -0.298}]}, "magnetoresistance": {"about": "The rise of the resistivity in a field, in % and to no finer than 0.001, for equal paths. It depends only on the field times the path. A mean is over fields and currents along x, y and z. These values have no lab check.", "transverse_mean": {"r²SCAN": {"100 T nm": 2.2, "1000 T nm": 50.0}, "PBEsol": {"100 T nm": 2.1, "1000 T nm": 50.0}, "LAK": {"100 T nm": 1.9, "1000 T nm": 45.0}, "HSE06": {"100 T nm": 1.4, "1000 T nm": 38.0}, "r²SCAN with spin–orbit coupling": {"100 T nm": 2.1, "1000 T nm": 48.0}}, "longitudinal_mean": {"r²SCAN": {"100 T nm": 0.95, "1000 T nm": 18.0}, "PBEsol": {"100 T nm": 0.87, "1000 T nm": 16.0}, "LAK": {"100 T nm": 0.88, "1000 T nm": 17.0}, "HSE06": {"100 T nm": 0.66, "1000 T nm": 16.0}, "r²SCAN with spin–orbit coupling": {"100 T nm": 0.93, "1000 T nm": 18.0}}, "in_r²SCAN_at_100_T_nm": {"field along x": {"current along x": 1.1, "current along y": 2.1, "current along z": 2.9}, "field along y": {"current along x": 2.1, "current along y": 1.0, "current along z": 2.9}, "field along z": {"current along x": 1.5, "current along y": 1.5, "current along z": 0.78}}}, "Fermi_surface": {"r²SCAN": {"rho_lambda_1e-16_ohm_m2": {"along a": 13.2, "along c": 11.8, "mean": 12.7}, "mean_speed_1e5_m_s": 4.17, "ballistic_conductance_1e15_S_m2": {"(0001)": 0.633, "(10-10)": 0.567, "(11-20)": 0.589, "(10-11)": 0.603}}, "PBEsol": {"rho_lambda_1e-16_ohm_m2": {"along a": 12.6, "along c": 12.6, "mean": 12.6}, "mean_speed_1e5_m_s": 3.91, "ballistic_conductance_1e15_S_m2": {"(0001)": 0.604, "(10-10)": 0.587, "(11-20)": 0.607, "(10-11)": 0.593}}, "LAK": {"rho_lambda_1e-16_ohm_m2": {"along a": 14.3, "along c": 11.6, "mean": 13.2}, "mean_speed_1e5_m_s": 4.36, "ballistic_conductance_1e15_S_m2": {"(0001)": 0.629, "(10-10)": 0.535, "(11-20)": 0.554, "(10-11)": 0.592}}, "HSE06": {"rho_lambda_1e-16_ohm_m2": {"along a": 15.5, "along c": 12.3, "mean": 14.2}, "mean_speed_1e5_m_s": 5.91, "ballistic_conductance_1e15_S_m2": {"(0001)": 0.577, "(10-10)": 0.496, "(11-20)": 0.51, "(10-11)": 0.555}}, "r²SCAN with spin–orbit coupling": {"rho_lambda_1e-16_ohm_m2": {"along a": 13.5, "along c": 12.3, "mean": 13.0}, "mean_speed_1e5_m_s": 4.11, "ballistic_conductance_1e15_S_m2": {"(0001)": 0.609, "(10-10)": 0.558, "(11-20)": 0.577, "(10-11)": 0.585}}}, "at_0_K": {"Hall_coefficient_1e-10_m3_C": {"r²SCAN": {"equal_mean_free_paths": {"field along a": 1.73, "field along c": -0.364, "mean": 1.03}, "equal_relaxation_times": {"field along a": 1.74, "field along c": -1.6, "mean": 0.625}}}, "largest_change_of_a_component_with_finer_meshes_and_sheets_in_r²SCAN": {"equal_mean_free_paths": {"1e-10_m3_C": 0.004, "percent_of_the_largest_component": 0.2}, "equal_relaxation_times": {"1e-10_m3_C": 0.004, "percent_of_the_largest_component": 0.2}}}, "copper_calculated_likewise": {"Hall_coefficient_at_295_K_1e-10_m3_C": {"with_the_phonons'_scattering": {"r²SCAN": -0.399, "PBEsol": -0.389, "RPBE": -0.477}, "equal_mean_free_paths": {"r²SCAN": -0.357, "PBEsol": -0.358, "LAK": -0.35, "HSE06": -0.375}, "equal_relaxation_times": {"r²SCAN": -0.452, "PBEsol": -0.453, "LAK": -0.444, "HSE06": -0.472}}, "transverse_magnetoresistance_at_100_T_nm_percent": {"r²SCAN": 0.027, "PBEsol": 0.027, "LAK": 0.027, "HSE06": 0.028}}, "structure_in_r²SCAN": {"conventional_cell": {"lengths_A": [6.1737, 6.1737, 3.7557], "angles_deg": [90.0, 90.0, 120.0]}, "primitive_vectors_A": [[6.1737, 0.0, 0.0], [-3.0868, 5.3466, 0.0], [0.0, 0.0, 3.7557]], "fractional_sites": [["Ni", 0.2491, 0.0, 0.0], ["Ni", 0.0, 0.2491, 0.0], ["Ni", 0.7509, 0.7509, 0.0], ["Pd", 0.5885, 0.0, 0.5], ["Pd", 0.0, 0.5885, 0.5], ["Pd", 0.4115, 0.4115, 0.5], ["As", 0.0, 0.0, 0.5], ["As", 0.3333, 0.6667, 0.0], ["As", 0.6667, 0.3333, 0.0]]}, "notes_on_the_results": {"doubts": ["In HSE06 the program warned of a possible lower state, with a gap or unpaired spins, though true metals can get that warning too. None was searched for.", "In r²SCAN its bands' parts of the mean Hall coefficient for equal paths nearly cancel, so unequal scattering could change even its sign."]}, "run_times": ["r²SCAN relaxation of the crystal, with a search for lower electronic states, in our DFT code (9 atoms): 251 s on 32 vCPUs (Intel Xeon).", "r²SCAN Fermi sheets at 295 K, with their orbits in a magnetic field, in our DFT code (9 atoms): 294 s on 16 vCPUs (Intel Xeon).", "r²SCAN Fermi sheets at 0 K, with their orbits in a magnetic field, in our DFT code, 2 runs (9 atoms): 48 to 102 s each on 16 vCPUs (Intel Xeon).", "PBEsol Fermi sheets at 295 K, with their orbits in a magnetic field, in our DFT code (9 atoms): 208 s on 16 vCPUs (Intel Xeon).", "LAK Fermi sheets at 295 K, with their orbits in a magnetic field, in our DFT code (9 atoms): 291 s on 16 vCPUs (Intel Xeon).", "HSE06 Fermi sheets at 295 K, with their orbits in a magnetic field, in our DFT code (9 atoms): 279 s on 16 vCPUs (Intel Xeon).", "r²SCAN with spin–orbit coupling Fermi sheets at 295 K, with their orbits in a magnetic field, in our DFT code, in which at least one calculation stopped for want of memory: 158 s on 16 vCPUs (AMD EPYC).", "r²SCAN with spin–orbit coupling Fermi sheets at 295 K, with their orbits in a magnetic field, in our DFT code (9 atoms): 588 s on 16 vCPUs (Intel Xeon).", "r²SCAN with spin–orbit coupling Fermi sheets at 295 K, for the sum over their triangles, in our DFT code (9 atoms): 1,916 s on 16 vCPUs (Intel Xeon)."]}